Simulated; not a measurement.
{"formula": "Pd5Zn", "space_group": "C2/m", "property": "plasma frequency and Fermi velocity", "method": {"name": "r²SCAN", "program": "The DFT code and BoltzTraP2 26.3.1", "known_error": "In our tests on 28 metals, its plasma frequencies missed the measured ones by 13% in the median and were mostly too high, most of all in the magnets Fe and FeSn, at 1.7 and 2.6 times the measured."}, "notes": ["BoltzTraP2 interpolated the bands from 1598 irreducible k-points. The sums over the Fermi surface are at 300 K, without spin–orbit coupling. The plasma frequency is Drude's, unscreened. All electrons are taken to have one mean free path λ, which isn't calculated. Correlations that make electrons heavier are left out."], "structure": {"cell": {"a": 11.78, "b": 2.787, "c": 5.508, "beta": 103.73}, "sites": [["Pd", "2a", 0, 0, 0], ["Pd", "4i", 0.3367, 0, 0.6645], ["Pd", "4i", 0.3372, 0, 0.1741], ["Zn", "2c", 0, 0, 0.5]], "relaxed_in": "r²SCAN", "starting_structure": "a calculated one from the Open Quantum Materials Database"}, "values": {"plasma_frequency_eV": 5.09, "rms_fermi_velocity_1e5_m_per_s": 3.4, "resistivity_times_mean_free_path_1e-16_ohm_m2": 8.08, "lowest_plasma_frequency_eV": 4.06, "highest_plasma_frequency_eV": 5.81, "resistivity_times_mean_free_path_along_best_axis_1e-16_ohm_m2": 6.24, "resistivity_times_mean_free_path_along_worst_axis_1e-16_ohm_m2": 12.4}, "ground_state": {"method": "r²SCAN", "program": "dft", "energy_above_hull_meV_per_atom": 17, "magnetic_order": "none"}, "notes_on_the_results": {"notes": ["The plasma frequency is 5.81 eV along b, 5.25 at 4° from the normal to the ab plane and 4.06 at 4° from a, with a root mean square of 5.09. On their own k-mesh, these sums have 1.25 states per eV and atom at the Fermi level.", "The resistivity times λ is 6.24 × 10⁻¹⁶ Ω m² along b, 7.67 at 4° from the normal to the ab plane and 12.4 at 4° from a, with a harmonic mean of 8.08.", "The remaining notes are on the crystal's structure and ground state.", "Another structure of this formula, one from OQMD in space group Cmmm, lies 14 meV per atom below the crystal."]}, "run_times": {"this_property": ["r²SCAN single point with band energies (6 atoms, 525 k-points, bands at 262 k-points): 31 s on 4 vCPUs (Intel Xeon).", "r²SCAN single point with band energies, 5 runs (6 atoms, 525 k-points): from 6 s (bands at 614 k-points) to 19 s (bands at 320 k-points) on 16 vCPUs, summing to 52 s.", "BoltzTraP2, band interpolation and Boltzmann transport, 3 runs (6 atoms, 9 bands): from 20 s (614 irreducible k-points) to 28 s (1,598 irreducible k-points) on 4 vCPUs (Intel Xeon), summing to 72 s.", "Together these used 21 vCPU-minutes."]}}